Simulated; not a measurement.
{"formula": "RbNaCeCl6", "space_group": "P-31c", "property": "band gap", "method": {"name": "HSE06, without phonons or spin–orbit coupling, but for the values that name the coupling", "program": "dft", "known_error": "In our three tests on gaps that end in an empty f level, HSE06 without spin–orbit coupling lay 0 to 1.1 eV above the measured optical gap."}, "notes": ["HSE06's band edges were sought on its k-mesh, at points where the ground state's bands lie at or near their edges, and where its own levels pointed to a narrower gap. So a place that symmetry doesn't fix is usually taken from those bands, and is only rough.", "Coordinates of k are in the reciprocal axes of the conventional cell."], "values": {"band_gap_eV": 3.33, "gap_type": "direct", "valence_top_at": "near k = (0.22, 0.17, 0.44)", "conduction_bottom_at": "near k = (0.22, 0.17, 0.44)", "least_direct_gap_eV": 3.33, "band_gap_with_spin_orbit_eV": 3.24}, "structure": {"cell": {"a": 7.083, "c": 13.515}, "sites": [["Rb", "2b", 0, 0, 0], ["Na", "2c", "1/3", "2/3", 0.25], ["Ce", "2d", "2/3", "1/3", 0.25], ["Cl", "12i", 0.0152, 0.3809, 0.6376]], "relaxed_in": "r²SCAN+rVV10", "starting_structure": "a calculated one from the Alexandria database"}, "ground_state": {"method": "r²SCAN+rVV10", "program": "dft", "energy_above_hull_meV_per_atom": 25, "band_gap_eV": 1.97, "magnetic_order": "none"}, "notes_on_the_results": {"notes": ["The conduction bands are as low at Γ, to within 0.01 eV.", "The gap with spin–orbit coupling is HSE06's, less the 0.09 eV that the coupling takes from the gap in r²SCAN on this structure."]}, "run_times": {"this_property": ["HSE06 single point with band energies (18 atoms, 32 k-points, bands at 2 k-points): 2.1 min on 32 vCPUs (Intel Xeon).", "r²SCAN single point, 2 runs (18 atoms): 21 s (75 k-points) and 24 s (32 k-points) on 4 vCPUs (Intel Xeon).", "r²SCAN single point with band energies, 2 runs (18 atoms, 32 k-points): 12 s (bands at 29 k-points) and 15 s (bands at 16 k-points) on 16 vCPUs (Intel Xeon).", "r²SCAN+SOC single point with band energies (18 atoms, 32 k-points, with a search for the band edges over many further k-points): 14 s on 16 vCPUs (AMD EPYC).", "Together these used 82 vCPU-minutes.", "Of these, the runs added for a study of the band edges with spin–orbit coupling (methods run: r²SCAN, r²SCAN+SOC) used 14 vCPU-minutes.", "A calculation may also rest on runs that weren't added for it."]}}